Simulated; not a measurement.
{"formula": "K2Cu2NpS4", "space_group": "C2/m", "property": "Mössbauer parameters", "of": {"nucleus": "237Np"}, "method": {"name": "r²SCAN", "program": "dft", "known_error": "In our tests its isomer shifts missed 6 measured ones by 6 mm/s on average, of a range of 92."}, "notes": ["The parameters are for atoms at rest. They are calculated with harder PAW data than usual. Velocities are for the γ ray of 59.54 keV. The coupling is eQVzz, for the ground level's tabulated quadrupole moment Q of +3886 mb (Stone, IAEA, INDC(NDS)-0833, 2021).", "The isomer shift is against NpAl₂, from the density at the nucleus by a straight line that is fitted to the measured shifts of 6 sites. So few sites, of which only one is in a metal, make the known error itself unsure. The one of Np(VI) was missed by 16 mm/s when it was left out of the fit. We haven't compared this nucleus's calculated couplings with measured ones.", "Spin–orbit coupling is left out, which can move the gradients at and beside Np. In our tests it moved some heavy elements' by next to nothing, and Bi's in Bi₂Se₃ by over half.", "The gradients are those of the magnetic state, whose order, uneven filling of the orbitals or slight distortion can give a site a gradient or an asymmetry that the structure's symmetry forbids.", "The remaining notes are on the crystal's structure and ground state.", "A partly filled 5f shell has several states in r²SCAN, and a calculation can end in one that is up to 0.1 eV per atom above the lowest, with another gap and another ranking of the magnetic orders.", "The ground state's moments on neptunium are the spins alone, without the orbital moments that spin–orbit coupling brings. The real moments on neptunium, and their order, may be quite different, or they may vanish.", "r²SCAN puts the filled 5f levels of neptunium too high and the empty ones too low, so the real gap may be much wider than r²SCAN's.", "r²SCAN can choose the wrong magnetic order, or give one to a crystal that really has none."], "caution": "The crystal's structure or ground state is in some doubt; see the notes after the results.", "structure": {"cell": {"a": 14.307, "b": 3.946, "c": 7.553, "beta": 109.97}, "sites": [["K", "4i", 0.1361, 0, 0.5631], ["Cu", "4i", 0.3186, 0, 0.0135], ["Np", "2a", 0, 0, 0], ["S", "4i", 0.1997, 0, 0.1716], ["S", "4i", 0.478, 0, 0.2329]], "relaxed_in": "r²SCAN", "starting_structure": "a calculated one from the Alexandria database"}, "values": {"sites": {"Np": {"isomer_shift_mm_per_s": 1, "quadrupole_coupling_mm_per_s": null}}}, "ground_state": {"method": "r²SCAN", "program": "dft", "energy_above_hull_meV_per_atom": 0, "magnetic_order": "ferromagnetic", "kind_of_order_is_decided_in_this_method": false}, "notes_on_the_results": {"notes": ["At Np the calculation gives a quadrupole coupling eQVzz of +19.81 mm/s, from Vzz = +10.1 at 55° to its shortest bond (to S) and η = 0.27, with Vzz in 10²¹ V/m².", "No quadrupole coupling is given as a value, since the f shell may be partly filled, and this calculation can't be relied on for which of its orbitals are filled.", "No hyperfine field is given, since at Np it usually comes mostly from the 5f electrons' orbital moment, which needs spin–orbit coupling.", "The remaining notes are on the crystal's structure and ground state.", "The magnetic order is undecided, since the lowest states are too close to rank with confidence."]}, "run_times": {"this_property": ["r²SCAN single point with electric field gradients (9 atoms, 240 k-points, spin-polarised, 800 eV cutoff): 44 s on 16 vCPUs (AMD EPYC)."]}}